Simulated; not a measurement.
{"material": "amorphous Al₃₅Sn₃₁In₂₀Ga₁₄ oxide", "nominal_atomic_percent": {"Al": 13.18, "Ga": 5.27, "In": 7.53, "O": 62.34, "Sn": 11.68}, "how_its_cells_were_made": "The learned potential PET-MAD-S 1.6 cooled 6 melts of about 100 atoms (starting temperature 3300 to 3600 K) at 73 to 80 K/ps, with its pressure corrected to DFT's, to 45% of their starting temperature, and then to 300 K in a few ps. VASP, in r²SCAN+rVV10 without spin, then relaxed each glass's atoms and volume at 0 K. Springs kept the hot anions from pairing. So fast a quench leaves more disorder than a real glass has, and the composition may really crystallise or unmix.", "cell": "Number 1 of 6. One cell's values scatter about the glass's.", "atoms_in_the_cell": {"Al": 13, "Ga": 5, "In": 8, "O": 63, "Sn": 12}, "structure": {"method": "A learned potential's quench, last relaxed in r²SCAN+rVV10 by our DFT code.", "cubic_cell_side_angstrom": 10.762, "positions_angstrom": {"Al": [[7.7, 6.57, 0.32], [0.07, 3.5, 3.74], [2.07, 3.63, 1.02], [7.87, 2.94, 2.64], [8.04, 4.73, 8.95], [5.52, 4.78, 3.33], [8.99, 8.61, 4.15], [6.87, 9.14, 5.98], [2.55, 4.49, 4.12], [8.4, 7.04, 7.55], [10.49, 6.11, 8.95], [5.01, 8.67, 0.31], [10.61, 2.94, 9.6]], "Ga": [[4.12, 2.03, 2.98], [3.73, 9.6, 8.48], [10.42, 10.72, 10.02], [4.1, 1.15, 10.63], [9.19, 5.86, 2.67]], "In": [[8.08, 4.08, 5.65], [7.37, 9.29, 9.47], [2.47, 10.06, 1.79], [0.97, 8.49, 7.55], [3.36, 6.57, 1.81], [1.74, 1.06, 4.37], [1.04, 3.98, 6.75], [1.76, 1.07, 7.74]], "O": [[1.57, 3.19, 4.87], [4.16, 4.68, 9.33], [10.13, 4.3, 5.27], [1.44, 4.11, 2.65], [3.01, 0.36, 9.39], [9.38, 4.02, 2.73], [0.76, 7.29, 9.83], [2.33, 5.31, 0.48], [5.78, 1.66, 2.47], [7.98, 9.0, 2.68], [7.94, 5.36, 7.25], [9.61, 1.58, 10.27], [2.95, 5.01, 5.86], [5.92, 3.17, 6.56], [4.99, 8.47, 5.88], [8.61, 6.64, 9.32], [10.02, 7.07, 3.8], [6.68, 7.97, 0.19], [7.39, 6.23, 2.25], [4.83, 8.09, 2.08], [0.71, 10.09, 0.67], [7.33, 3.09, 0.96], [8.45, 9.92, 5.36], [7.45, 8.46, 7.52], [7.65, 0.43, 8.66], [1.31, 5.41, 8.3], [6.89, 5.17, 10.24], [10.64, 1.75, 3.59], [2.66, 9.6, 3.91], [2.56, 6.34, 3.75], [3.83, 1.3, 4.74], [0.51, 10.26, 8.47], [1.49, 7.99, 1.95], [2.87, 2.83, 7.43], [9.78, 4.5, 9.42], [3.63, 7.58, 10.72], [10.16, 7.11, 7.4], [7.18, 0.02, 0.53], [7.56, 7.71, 4.95], [5.23, 6.27, 4.21], [2.49, 1.29, 2.41], [1.89, 7.73, 5.81], [1.16, 2.8, 10.65], [8.41, 2.01, 5.99], [5.05, 5.16, 1.65], [3.76, 2.81, 0.85], [4.94, 6.0, 7.18], [2.91, 7.9, 8.2], [7.66, 3.01, 8.68], [8.23, 1.28, 3.25], [0.55, 0.5, 5.95], [4.33, 10.35, 0.91], [0.22, 2.5, 7.96], [5.25, 9.39, 9.4], [3.08, 10.3, 6.88], [4.09, 3.78, 3.64], [5.86, 9.77, 3.93], [6.0, 10.74, 6.42], [9.34, 9.23, 10.26], [6.98, 3.93, 3.84], [9.49, 6.65, 0.99], [5.53, 2.1, 9.88], [10.55, 9.52, 3.95]], "Sn": [[10.69, 8.21, 0.62], [4.33, 4.12, 7.31], [2.75, 6.27, 9.49], [7.57, 1.7, 10.28], [1.18, 8.03, 3.98], [6.89, 0.01, 2.5], [3.83, 6.84, 5.77], [6.37, 7.72, 3.28], [9.57, 0.71, 4.9], [4.28, 10.24, 5.24], [6.91, 1.58, 7.23], [5.37, 3.96, 0.09]]}}, "density": {"method": "The volume that VASP's r²SCAN+rVV10 gave after the learned potential's quench.", "known_error": "It was 4% from the measured density (root mean square) in 45 oxide glasses and dense films.", "g_per_cm3": 5.4}, "thermal_conductivity": {"method": "Calculated by the harmonic theory of Allen and Feldman, in r²SCAN+rVV10 without spin, by our plane-wave PAW DFT code. That relaxed the cell's atoms again at its volume, to 0.003 eV/Å, and found its force constants by perturbation theory, at 500 eV and Γ. They were interpolated to 4×4×4 wavevectors, with the long-ranged forces of the Born charges. A mode's diffusivity sums its couplings to the others by the heat flux, and we gave that sum's delta function a Gaussian's standard deviation of 1.2 meV, which is four spacings of the lower half of the modes. The modes have Bose–Einstein statistics, and the structure is frozen at every temperature. Anharmonicity, the long free paths of sound waves, any electrons' heat and a film's interfaces are left out.", "known_error": "It usually reads low, and it failed its check on films. For about 55 bulk oxide glasses at room temperature, it gave a median 0.8 of the measured value, and 0.65 to 1.1 for eight in ten. About a quarter of those were measured as diffusivities, which we multiplied by our own heat capacities. For 19 oxide and nitride films the median was 0.8 too, but that range was 0.5 to 1.6, and it predicted the changes between one laboratory's films no better than assuming none. In–Zn and In–Ga–Zn oxides read 0.45 to 0.75, and no oxide of Hf or Zr could be checked. Other temperatures are nearly unchecked, and the cold values can be much lower still, as Si₃N₄'s was at 100 K.", "at_300_k_w_per_m_k": 0.809, "along_x_y_and_z_at_300_k_w_per_m_k": [0.892, 0.781, 0.753], "by_temperature_w_per_m_k": {"100 K": 0.41, "150 K": 0.56, "200 K": 0.67, "250 K": 0.75, "300 K": 0.809, "400 K": 0.883, "500 K": 0.926, "600 K": 0.951}}, "dielectric_response": {"method": "Perturbation theory in r²SCAN+rVV10 by our DFT code, on a shifted 2×2×2 mesh, with the ions' part from the harmonic modes at Γ. One soft mode can dominate that part in a cell.", "known_error": "These weren't themselves checked against measurements. In 356 oxide cells both constants were a median 2% above those of a method in VASP, whose static constant erred by about 25% against measured oxides. That one was 1.6 to 1.8 times too high for five of nine films with much La or Zr, and only 0.4 to 0.6 of the four highest measured constants, those of Nb₂O₅, SrTa₂O₆, LaLuO₃ and a bismuth borate.", "electronic_dielectric_constant": 3.68, "static_dielectric_constant": 11.5, "mean_born_charges_e": {"Al": 2.87, "Ga": 2.88, "In": 3.25, "O": -1.99, "Sn": 3.95}}, "run_times": ["r²SCAN+rVV10 relaxation, perturbation theory with a field and Allen–Feldman sums in our DFT code (101 atoms): 600 s on 16 vCPUs (AMD EPYC)."]}